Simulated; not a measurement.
{"formula": "Hf3TiN4", "space_group": "Pm-3m", "property": "a calculation that gave no result", "of": {"calculation": "a slab", "settings": {"faces": 3, "most_electrons": 2100, "hybrid_electrons": 1200, "states": true, "thickness": 12, "hybrid": false}, "face": "(2 1 0)", "cut": "1 of 2"}, "method": {"name": "a slab, for the crystal as relaxed in r²SCAN", "program": "dft"}, "notes": ["Those differ slightly, which adds to the error of any difference between the runs, and can by itself fail a check."], "caution": "The crystal's structure or ground state is in some doubt; see the notes after the results.", "structure": {"cell": {"a": 4.469}, "sites": [["Hf", "3c", 0, 0.5, 0.5], ["Ti", "1a", 0, 0, 0], ["N", "1b", 0.5, 0.5, 0.5], ["N", "3d", 0.5, 0, 0]], "relaxed_in": "r²SCAN", "starting_structure": "an ordered model of a disordered alloy, made by putting other elements into a structure from the Materials Project or the Crystallography Open Database and relaxing it with the learned potential PET-OMat"}, "ground_state": {"method": "r²SCAN", "program": "dft", "energy_above_hull_meV_per_atom": 42, "magnetic_order": "antiferromagnetic"}, "notes_on_the_results": {"notes": ["The slab of (2 1 0) gave no values. A run needed more time or memory than it was given.", "The remaining notes are on the crystal's structure and ground state.", "Only some starts reach its moments, and DFT often gives such a metal moments that the real one lacks, so this one's may not be real.", "Relaxing the crystal in its magnetic order failed or led to another order, so its structure is not its own minimum."]}, "run_times": {"this_calculation": ["The learned potential PET-OMat, first guess at the structure, which DFT may not use (16 atoms): 7 s on 4 vCPUs (Intel Xeon).", "The learned potential PET-OMat, screening and relaxations of candidate slabs, 3 runs (at most 96 atoms): from 35 s (1 face) to 61 s (6 faces) on 16 vCPUs (Intel Xeon), summing to 2.5 min.", "r²SCAN relaxation in a fixed cell (48 atoms, 36 k-points, spin-polarised, cell with vacuum, 5 steps): 52 min on 16 vCPUs (Intel Xeon).", "r²SCAN single point, 4 runs (spin-polarised): from 35 s (16 atoms, 1,215 k-points) to 3.2 min (32 atoms, 117 k-points, cell with vacuum) on 16 vCPUs (AMD EPYC), summing to 5.7 min.", "r²SCAN relaxation in a fixed cell (32 atoms, 54 k-points, spin-polarised, cell with vacuum, 6 steps): 2.6 min on 16 vCPUs (AMD EPYC).", "r²SCAN relaxation in a fixed cell, with its SCF unconverged, 4 runs (96 atoms, 20 k-points, spin-polarised, cell with vacuum): 3.5 to 9.7 h each on 16 vCPUs (AMD EPYC), summing to 25 h.", "r²SCAN relaxation in a fixed cell, out of memory, 2 runs (96 atoms, 20 k-points, spin-polarised, cell with vacuum): 7 s each on 32 vCPUs (AMD EPYC).", "Together these used 416 vCPU-hours."]}}